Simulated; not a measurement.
{"formula": "LiMo3O4(PO4)3", "space_group": "P-1", "property": "refractive index and optical absorption", "method": {"name": "r²SCAN+U by independent particles, moved to HSE06's gap, without excitons, local fields, phonons or spin–orbit coupling", "program": "dft", "known_error": "We have no test on magnets, and in our tests on 54 other crystals with direct gaps over 1.2 eV, it missed the refractive index measured below the gap by 3% on average."}, "notes": ["In a magnet one shift for all transitions is crude, and those within an ion's own shell, which colour many such crystals, are missing.", "The onsets share the error of HSE06's gap. In our one test on a magnet of a 4d or 5d metal HSE06's gap was about 2 eV wider than the measured one, and in 44 magnetic insulators of 3d metals it missed by 0.7 eV on average.", "Coordinates of k are in the reciprocal axes of the conventional cell.", "The remaining notes are on the crystal's structure and ground state.", "The gap in r²SCAN+U may be too narrow, but a U on Mo or W can also open a gap in a crystal that is really a metal.", "r²SCAN+U can choose the wrong magnetic order, or give one to a crystal that really has none.", "A U can give moments to a compound with one d electron that really has none, as it does the metal SrVO₃, and VO₂, whose ions really pair."], "caution": "Some of these results are doubtful; see the notes after them.", "structure": {"cell": {"a": 6.382, "b": 7.738, "c": 12.541, "alpha": 79.67, "beta": 77.46, "gamma": 81.34}, "sites": [["Li", "2i", 0.0844, 0.3423, 0.3224], ["Mo", "2i", 0.0923, 0.2597, 0.8376], ["Mo", "2i", 0.2949, 0.7899, 0.4702], ["Mo", "2i", 0.4627, 0.8068, 0.8463], ["P", "2i", 0.0587, 0.1539, 0.1112], ["P", "2i", 0.1901, 0.161, 0.5704], ["P", "2i", 0.446, 0.5131, 0.6871], ["O", "2i", 0.0264, 0.2453, 0.4956], ["O", "2i", 0.0682, 0.9558, 0.1107], ["O", "2i", 0.0968, 0.5671, 0.1721], ["O", "2i", 0.1133, 0.2145, 0.6845], ["O", "2i", 0.1245, 0.2512, 0.9945], ["O", "2i", 0.1661, 0.7676, 0.8328], ["O", "2i", 0.2141, 0.9593, 0.5851], ["O", "2i", 0.2168, 0.1881, 0.1816], ["O", "2i", 0.2676, 0.6005, 0.6245], ["O", "2i", 0.3034, 0.9574, 0.3656], ["O", "2i", 0.3525, 0.3893, 0.7909], ["O", "2i", 0.3628, 0.5845, 0.3843], ["O", "2i", 0.3748, 0.0293, 0.8437], ["O", "2i", 0.4003, 0.2356, 0.512], ["O", "2i", 0.4357, 0.7163, 0.9788], ["O", "2i", 0.449, 0.3457, 0.2727]], "relaxed_in": "r²SCAN+U (U = 2.7 eV on Mo)", "starting_structure": "a measured one from the Crystallography Open Database"}, "values": {"refractive_index_at_long_wavelengths": 1.92, "electronic_permittivity": 3.67, "refractive_index_at_589_nm": 1.98, "refractive_index_at_589_nm_by_polarisation": {"at 26° from a": 1.91, "at 31° from c": 1.96, "at 36° from b": 2.08}, "birefringence_at_long_wavelengths": 0.164, "birefringence_at_589_nm": 0.163, "abbe_number": null, "onset_of_direct_absorption_at_1_per_μm_eV": 3.02, "onset_above_band_gap_eV": 0.95, "onset_of_direct_absorption_at_10_per_μm_eV": 4.48, "direct_absorption_at_589_nm_per_μm": 0, "efficiency_of_an_ideal_solar_cell_0.5_μm_thick_by_direct_absorption_percent": 7.2}, "ground_state": {"method": "r²SCAN+U", "program": "dft", "energy_above_hull_meV_per_atom": 15, "magnetic_order": "ferrimagnetic"}, "notes_on_the_results": {"notes": ["Every transition is moved up by 0.35 eV, which makes the least direct gap 2.22 eV, as in HSE06. The band gap in HSE06 is 2.07 eV, and without a phonon or the flip of a spin nothing is absorbed between the two.", "The transition across r²SCAN+U's least direct gap, at the zone-boundary point k = (0.5, 0, 0), is forbidden or nearly so: its Kane energy 2|p|²/m is under 0.01 eV. The first transition at that point whose mean Kane energy is 1 eV or more lies 2.32 eV higher.", "Direct absorption that is under 1 per μm, but can still matter in a thick piece, begins at the least direct gap of 2.22 eV.", "Some polarisation reaches 1 per μm at 2.26 eV, and each has done so by 3.32 eV. But they don't all reach it at once until 3.64 eV.", "Up to 9 eV, the mean ε₂, smoothed by 0.1 eV, has peaks of 3.0 at 5.9 eV, 3.1 at 7.4 eV and 3.1 at 8.5 eV.", "The mean index rises by 0.0268 from 656 to 486 nm, for an Abbe number of 36.7, which doesn't count, since the crystal absorbs at or near those wavelengths.", "Sunlight (AM1.5G) offers 13.1 mA/cm² above the band gap of 2.07 eV, of which a film 500 nm thick on a mirror, with no reflection at its front, absorbs 4.5 by direct transitions. With only the radiative loss of a perfect absorber with that gap, a film's efficiency would be 7.2%.", "HSE06 can hold up moments and open a false gap in a compound of a 4d or 5d metal that is really a metal, as many ruthenates and molybdates are.", "The remaining notes are on the crystal's structure and ground state.", "Its opposed Mo moments are equal, as in an antiferromagnet, and it counts as ferrimagnetic only because no symmetry relates their sites."]}, "run_times": {"this_property": ["HSE06 single point with band energies, 2 runs (46 atoms, 18 k-points, bands at 7 k-points, spin-polarised): 89 to 94 s each on 32 vCPUs (AMD EPYC).", "PBEsol+U single point, 2 runs (46 atoms, 6 k-points, spin-polarised): 21 s each on 4 vCPUs (AMD EPYC).", "PBEsol+U search for the lowest filling of the orbitals (46 atoms, 6 k-points, spin-polarised, light settings): 99 s on 4 vCPUs (AMD EPYC).", "r²SCAN+U single point with independent-particle optics (46 atoms, 90 k-points, 316 bands, k·p interpolation between the k-points, spin-polarised): 5.1 min on 16 vCPUs (AMD EPYC).", "r²SCAN+U single point with independent-particle optics (46 atoms, 90 k-points, 1 k-point for the optics, 94 empty bands, spin-polarised): 3.3 min on 16 vCPUs (AMD EPYC).", "Together these used 4.0 vCPU-hours."]}}